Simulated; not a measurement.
{"step": "TiCl4* → TiCl3* + Cl*", "face": "TiSi(210)", "about": "Part of a network of reactions for the thermal atomic layer deposition of TiSi on itself. The slab was cut from the crystal at rev-vdW-DF2's lattice (a = 6.520, b = 3.632, c = 4.994 Å), and is 8.2 Å thick, with its lowest 56% of atoms held and Si outermost. In rev-vdW-DF2 it had the lowest surface energy of 38 endings of 9 low-index faces that aren't polar, each in its smallest cell, at chemical potentials midway between those of the film's equilibria with its two neighbouring solids. In rev-vdW-DF2's tests of this slab with Cl, CO and an adatom, a finer k-mesh than the energies' moved an energy of adsorption by up to 0.005 eV (0.3%), a wider cell (where the site was the same) by 0.006 eV (0.4%), and more held layers by 0.03 eV (1.6%), where the percentages are of those energies' mean size.", "method": "Plane-wave PAW DFT in our DFT code. rev-vdW-DF2 made the structures and vibrations, from starts that learned potentials proposed, and r²SCAN+rVV10, optB88-vdW and RPBE are single points on those structures. optB88-vdW is close kin to rev-vdW-DF2, so their agreement shows little, and RPBE has no dispersion, so it binds large fragments too weakly. A star marks what is adsorbed. Each fragment is alone in its cell on a clean face, where a film that grows is crowded and rough. Energies are electronic, with no zero-point energy unless they say so. The slab is Ti32Si32, with its lowest 36 atoms held, in a cell of 0.97 nm² by 25 Å, with a dipole correction. Its k-mesh is 2×2 shifted for structures and 3×3 shifted for energies, which are extrapolated from a Gaussian smearing of 0.2 eV. Each energy had a search for lower electronic states. rev-vdW-DF2's also tested for a magnet, and the other methods have spin only where it found one. Wavenumbers are with the slab held still, so by the reduced mass the stretch of a bond to one of its atoms is too low, by up to about half where that atom is much the lighter. Reactants and products are each at their lowest found, and apart, from runs that aren't among those timed here. For a metal complex that any cycle doses, a whole silane, H2, O2, O3 and N2O, that is only among the forms in which it lands from the gas. Free molecules and solids were relaxed in rev-vdW-DF2 too, in cells and meshes of their own, and each method has one cutoff for them and the slab. Atoms count as bonded within 1.22 times the sum of their covalent radii plus 0.1 Å, and hollows of different stacking aren't told apart.", "search": "The learned potential PET-MAD began 18 scans and 40 guesses with the bonds half made, and refined the lowest, which it also tried at 24 other places. Another learned potential climbed from 32 copies of the lowest tops. DFT tried 4 of the lowest paths, and a lower one may exist. Moves between sites and conformers are taken to be faster than the step. One calculator jumped between all these structures, which is the likely cause of any warning on its trajectory's energy.", "known_errors": ["Against 15 barriers of small molecules on Ru, Rh, Ir and NiAl, derived from measurements (three are those of functionals that match molecular beams, one of them RPBE), the mean absolute error was 0.41 eV (46% of the mean size) in rev-vdW-DF2, 0.50 (55%) in r²SCAN+rVV10, 0.35 (39%) in optB88-vdW and 0.16 (18%) in RPBE. On average rev-vdW-DF2 put the 7 from the gas 0.56 eV (77%) too low, the 5 splittings on the surface 0.29 eV (31%) too low and the 3 recombinations 0.28 eV (22%) too high. In rev-vdW-DF2, 29 differences between them of over 0.2 eV (0.87 on average) were 58% off, and 86% had the right sign. So rev-vdW-DF2 missed our pass mark (0.2 eV and 25%, with differences under 50% off and 85% right in sign). RPBE met it. Trends between faces are barely tested. No measured case had a halogen, a precursor or a large ligand, or was on Mo or a silicide.", "In all 26 whole reactions that were checked against tabulated enthalpies (of metal halides, carbonyls and RuO₄), all four methods put the way from the gaseous precursor to the film too far uphill, by a mean 1.6 to 1.9 eV a molecule (47% to 57% of the mean size). Their spread doesn't show this error, and how it's shared among the steps is unknown.", "A random 162 steps were searched again on PET-MAD alone, about three times as hard and from another seed. In rev-vdW-DF2 its top was over 0.1 eV lower (about 14% of a typical barrier) in 24, and that much higher in 11. Only 10 of the lower ones were converged saddles that lead to the products, and those were at most 0.5 eV lower.", "As a test of the program alone, VASP made r²SCAN+rVV10 single points on the same structures for 1099 steps of smaller fragments without spin. Its barriers differed from our DFT code's by a mean 0.004 eV (0.6% of their mean size), and by at most 0.03."], "outcome": "The top is a saddle that was converged on DFT's forces, with a negative curvature along its mode. DFT relaxations from its two sides gave the structures before and after it. Those could stop at 0.05 eV/Å, so either may be a shelf and no true minimum.", "top_above_the_reactants_eV": {"rev-vdW-DF2": 0.29, "r²SCAN+rVV10": 0.28, "optB88-vdW": 0.26, "RPBE": 0.31, "range": "0.05 eV, 18% of their mean size (0.03 eV without RPBE)"}, "top_above_the_free_molecule_eV": {"rev-vdW-DF2": -2.12, "r²SCAN+rVV10": -2.17, "optB88-vdW": -2.17, "RPBE": -0.48, "range": "1.69 eV, 97% of their mean size (0.05 eV without RPBE)", "signs": "agree"}, "reaction_energy_eV": {"rev-vdW-DF2": -0.14, "r²SCAN+rVV10": -0.16, "optB88-vdW": -0.16, "RPBE": -0.27, "range": "0.13 eV, 71% of their mean size (0.02 eV without RPBE)", "signs": "agree"}, "rates": {"about": "By transition-state theory, at kT/h over the highest in free energy of the top and the two sides, with no tunnelling, diffusion or count of equivalent paths. Where two fragments meet, a constant is per site, and is to be multiplied by both coverages. The adsorbate's atoms vibrate harmonically on a rigid slab, with imaginary modes and those under 50 cm⁻¹ raised to that, which understates the entropy of what is loosely bound.", "°C": [200, 300, 400], "forward": {"rev-vdW-DF2_zero_point_change_to_the_top_eV": -0.02, "rev-vdW-DF2_prefactor_over_the_top_at_300_°C_per_s": "3.8e+12", "log10_rate_constant_per_s": {"rev-vdW-DF2": [9.7, 10.2, 10.6], "r²SCAN+rVV10": [9.7, 10.2, 10.6], "optB88-vdW": [9.9, 10.4, 10.8], "RPBE": [9.4, 10.0, 10.4], "range": [0.5, 0.4, 0.4], "range_without_RPBE": [0.2, 0.2, 0.2]}}, "backward": {"rev-vdW-DF2_zero_point_change_to_the_top_eV": -0.01, "rev-vdW-DF2_prefactor_over_the_top_at_300_°C_per_s": "1.1e+12", "log10_rate_constant_per_s": {"rev-vdW-DF2": [7.5, 8.3, 8.9], "r²SCAN+rVV10": [7.4, 8.2, 8.8], "optB88-vdW": [7.6, 8.4, 8.9], "RPBE": [5.9, 7.0, 7.7], "range": [1.7, 1.4, 1.2], "range_without_RPBE": [0.2, 0.2, 0.1]}}, "from_the_gas": {"about": "Of an ideal gas that is trapped at every collision, and then either leaves or takes this step, on 15 sites a nm².", "collisions_per_site_and_s_at_10_Pa": [5900.0, 5300.0, 4900.0], "log10_chance_per_collision": {"rev-vdW-DF2": [0.0, 0.0, 0.0], "r²SCAN+rVV10": [0.0, 0.0, 0.0], "optB88-vdW": [0.0, 0.0, 0.0], "RPBE": [-0.5, -1.1, -1.5], "range": [0.5, 1.1, 1.5], "range_without_RPBE": [0.0, 0.0, 0.0]}}}, "in_rev-vdW-DF2": {"apart": {"TiCl4*": "Ti to 2 Si and 3 Ti; Cl to 1 Ti (×3)", "TiCl3*": "Ti to 2 Si and 3 Ti; Cl to 1 Ti (×3)", "Cl*": "Cl to 1 Ti"}, "along_the_path": {"before": {"eV_against_the_top_on_the_structures_mesh": 0.0, "parting_Ti1–Cl2_Å": 2.66, "bonded": "Ti to 2 Si and 2 Ti; Cl to 1 Ti (×4)"}, "top": {"eV_against_the_top_on_the_structures_mesh": 0.0, "parting_Ti1–Cl2_Å": 2.88, "bonded": "Ti to 2 Si and 2 Ti; Cl to 1 Ti (×4)"}, "after": {"eV_against_the_top_on_the_structures_mesh": -0.39, "parting_Ti1–Cl2_Å": 4.45, "bonded": "Ti to 2 Si and 3 Ti; Cl to 1 Ti (×4)"}}, "at_the_top": {"bonds_to_the_slab_Å": {"Ti1–Si(s)": [2.46, 2.65], "Ti1–Ti(s)": [2.99, 3.32], "Cl2–Ti(s)": [2.44], "Cl3–Ti(s)": [2.59], "Cl4–Ti(s)": [2.5], "Cl5–Ti(s)": [2.48]}, "own_bonds_Å": {"Ti1–Cl2": 2.88, "Ti1–Cl3": 2.33, "Ti1–Cl4": 2.39, "Ti1–Cl5": 2.41}, "bader_charge_e": -1.04, "bader_charges_e": {"Ti1": 1.5, "Cl2": -0.63, "Cl3": -0.63, "Cl4": -0.65, "Cl5": -0.64}, "work_function_eV": {"clean": 4.59, "with_it": 4.97}, "d_band_centre_of_the_bonded_atoms_when_clean_eV": 1.02, "largest_move_of_a_slab_atom_Å": 0.33, "wavenumbers_cm-1": "49i 63 71 80 104 131 151 171 188 190 212 229 267 300 337", "structure_Å": "Ti1 0.00 0.00 1.61; Cl2 -1.46 -2.43 2.11; Cl3 -2.24 0.62 1.84; Cl4 2.04 -1.06 2.27; Cl5 0.55 2.28 2.16; Si(s) 0.82 0.61 -0.84; Ti(s) -1.79 0.60 -0.71; Ti(s) 2.47 -1.33 -0.18; Si(s) -0.09 -1.52 -0.33; Ti(s) -2.38 -2.55 -0.15; Ti(s) 0.26 2.99 -0.20"}}, "run_times": ["a search for a fragment's poses with the learned potential PET-MAD (69 atoms): 496 s on 16 vCPUs (AMD EPYC).", "a search for a step's saddles with the learned potential PET-MAD (69 atoms): 342 s on 16 vCPUs (AMD EPYC).", "rev-vdW-DF2 search for a saddle and its ends in our DFT code, with the learned potential PET-MAD choosing the steps, 2 runs (69 atoms): 272 to 297 s each on 16 vCPUs (AMD EPYC).", "rev-vdW-DF2 relaxation of a slab in our DFT code (64 atoms): 52 s on 16 vCPUs (Intel Xeon).", "rev-vdW-DF2 single point on a slab in our DFT code, with a search for lower electronic states, 3 runs (64 to 69 atoms): 60 to 227 s each on 16 vCPUs (AMD EPYC, Intel Xeon).", "r²SCAN+rVV10 single point on a slab in our DFT code, with a search for lower electronic states, 2 runs (64 to 69 atoms): 98 to 346 s each on 16 vCPUs (AMD EPYC, Intel Xeon).", "optB88-vdW single point on a slab in our DFT code, with a search for lower electronic states, 2 runs (64 to 69 atoms): 72 to 109 s each on 16 vCPUs (Intel Xeon).", "RPBE single point on a slab in our DFT code, with a search for lower electronic states, 2 runs (64 to 69 atoms): 32 to 99 s each on 16 vCPUs (Intel Xeon).", "searches for saddles and their ends with a learned potential, and not DFT (69 atoms): 20 s on one shared H100.", "rev-vdW-DF2 force constants of an adsorbate by finite differences in our DFT code (69 atoms): 495 s on 16 vCPUs (Intel Xeon)."]}